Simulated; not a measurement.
{"formula": "MnOSe", "space_group": "Pnma", "property": "effective masses", "method": {"name": "r²SCAN+rVV10 without spin–orbit coupling or phonons, as the bare bands' conductivity masses, averaged over each edge's carriers at 300 K", "program": "The DFT code and BoltzTraP2 26.3.1", "known_error": "We have no test on magnets, whose masses depend strongly on the functional."}, "notes": ["The layers lie in the ab plane.", "A carrier's mass is the harmonic mean over directions.", "The distance to the next band is the least at one k-point, among the states within 0.1 eV of the edge.", "The masses are averaged over magnetic domains.", "The moments are held in their order, which a real crystal may have lost at 300 K. Another order, even of nearly the same energy, can halve or double a heavy mass.", "Values are capped at 50 mₑ. A heavier mass is only rough, and the interpolation's noise can make it far too light.", "The remaining notes are on the crystal's structure and ground state.", "Without a U, the gap in r²SCAN+rVV10 of a compound with moments on an open d shell can be several times too narrow.", "r²SCAN+rVV10 can choose the wrong magnetic order, or give one to a crystal that really has none."], "caution": "Some of these results are doubtful; see the notes after them.", "structure": {"cell": {"a": 5.494, "b": 3.168, "c": 10.77}, "sites": [["Mn", "4c", 0.2161, 0.25, 0.0003], ["O", "4c", 0.4161, 0.25, 0.5848], ["Se", "4c", 0.0784, 0.25, 0.3641]], "relaxed_in": "r²SCAN+rVV10", "starting_structure": "a calculated one from the Alexandria database"}, "values": {"electron_mass_mₑ": 0.92, "electron_masses_by_direction_mₑ": {"along b": 0.41, "along a": 2.1, "along c": 3.1}, "electron_mass_within_layers_mₑ": 0.68, "electron_density_of_states_mass_mₑ": 1.9, "effective_density_of_conduction_states_at_300_K_per_cm3": 6.6e+19, "distance_to_the_next_conduction_band_of_its_spin_eV": 0.03, "hole_mass_mₑ": 0.54, "hole_masses_by_direction_mₑ": {"along b": 0.18, "along a": 35, "along c": "over 50"}, "hole_mass_within_layers_mₑ": 0.36, "hole_density_of_states_mass_mₑ": 3.2, "effective_density_of_valence_states_at_300_K_per_cm3": 1.5e+20, "distance_to_the_next_valence_band_of_its_spin_eV": 0.01}, "ground_state": {"method": "r²SCAN+rVV10", "program": "dft", "energy_above_hull_meV_per_atom": 141, "magnetic_order": "antiferromagnetic"}, "notes_on_the_results": {"notes": ["Holes: 0.18 mₑ along b, 35.2 along a and 110 along c, with a harmonic mean of 0.54. Within the layers the mass runs from 0.18 mₑ along b to 35.2 along a, with a harmonic mean of 0.36. Their density-of-states mass, with all bands and valleys, is 3.22 mₑ. At the edge's own wavevector, the next band of its spin lies 0.03 eV lower. Among the states within 0.1 eV of the edge, that vertical distance falls to about 0.01 eV.", "The gap of these bands, 0.17 eV, is well under HSE06's, 0.48, but HSE06 can overstate the gaps of such compounds, so either may be the nearer.", "The real crystal may be a metal, without these band edges.", "The magnetic cell is twice as large as the crystal's primitive cell. That folds the bands, so the next band can be the same one, brought from another wavevector.", "The remaining notes are on the crystal's structure and ground state.", "In its magnetic order, a distortion strains the crystal by up to 0.3%, which is averaged out in the structure that is given."]}, "run_times": {"this_property": ["r²SCAN+rVV10 single point with band energies, 7 runs (24 atoms, 108 k-points, spin-polarised): from 20 s (bands at 1 k-point) to 2.1 min (bands at 196 k-points) on 16 vCPUs (AMD EPYC), summing to 8.4 min.", "BoltzTraP2, band interpolation and Boltzmann transport (24 atoms, 12 bands, 698 irreducible k-points): 26 s on 4 vCPUs (AMD EPYC).", "Together these used 2.3 vCPU-hours."]}}